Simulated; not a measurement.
{"formula": "Rb3Ce2AcTe6", "space_group": "C2/m", "property": "effective masses", "method": {"name": "r²SCAN+rVV10 without spin–orbit coupling or phonons, as the bare bands' conductivity masses, averaged over each edge's carriers at 300 K", "program": "The DFT code and BoltzTraP2 26.3.1"}, "notes": ["A carrier's mass is the harmonic mean over directions.", "The distance to the next band is the least at one k-point, among the states within 0.1 eV of the edge.", "Spin–orbit coupling on its heavy atoms can change the masses markedly.", "The moments are held in their order, which a real crystal may have lost at 300 K. Another order, even of nearly the same energy, can halve or double a heavy mass.", "Values are capped at 50 mₑ. A heavier mass is only rough, and the interpolation's noise can make it far too light.", "Coordinates of k are in the reciprocal axes of the conventional cell.", "The remaining notes are on the crystal's structure and ground state.", "r²SCAN leaves the 4f electron of trivalent Ce at the Fermi level, which can make an insulator a metal. A partly filled 4f shell has several states in r²SCAN, and a calculation can end in one that is up to 0.1 eV per atom above the lowest.", "r²SCAN+rVV10 can choose the wrong magnetic order, or give one to a crystal that really has none."], "caution": "Some of these results are doubtful; see the notes after them.", "values": {"electron_mass_mₑ": 31, "electron_masses_by_direction_mₑ": {"along a": 21, "along b": 22, "normal to the ab plane": "over 50"}, "electron_density_of_states_mass_mₑ": 23, "effective_density_of_conduction_states_at_300_K_per_cm3": 2.8e+21, "conduction_bottom_at": "zone-boundary point k = (0, 1, 0.5)", "distance_to_the_next_conduction_band_of_its_spin_eV": 0.0, "hole_mass_mₑ": "over 50", "hole_masses_by_direction_mₑ": {"at 16° from [10−1]": "over 50", "along b": "over 50", "at 11° from [101]": "over 50"}, "hole_density_of_states_mass_mₑ": 28, "effective_density_of_valence_states_at_300_K_per_cm3": 3.8e+21, "valence_top_at": "zone-boundary point k = (0, 1, 0)", "distance_to_the_next_valence_band_of_its_spin_eV": 0.82}, "structure": {"cell": {"a": 8.195, "b": 14.195, "c": 8.854, "beta": 107.99}, "sites": [["Rb", "2a", 0, 0, 0], ["Rb", "4g", 0, 0.3358, 0], ["Ce", "4h", 0, 0.167, 0.5], ["Ac", "2d", 0, 0.5, 0.5], ["Te", "4i", 0.2272, 0, 0.7102], ["Te", "8j", 0.2419, 0.3286, 0.7111]], "relaxed_in": "r²SCAN+rVV10", "starting_structure": "a calculated one from the Alexandria database"}, "ground_state": {"method": "r²SCAN+rVV10", "program": "dft", "energy_above_hull_meV_per_atom": 3, "magnetic_order": "antiferromagnetic"}, "notes_on_the_results": {"notes": ["Electrons, whose edge lies at the zone-boundary point k = (0, 1, 0.5): 21.3 mₑ along a, 22.1 along b and 230 normal to the ab plane, with a harmonic mean of 31.1. Their density-of-states mass, with all bands and valleys, is 23.2 mₑ. At the edge's own wavevector, the next band of its spin lies 0.04 eV higher. Among the states within 0.1 eV of the edge, that vertical distance falls to zero.", "The valence band comes within 0.02 eV of its top at the zone-boundary point k = (0, 1, 0.5) too.", "Holes, whose edge lies at the zone-boundary point k = (0, 1, 0): 6200 mₑ at 16° from [10−1], 7400 along b and 12000 at 11° from [101], with a harmonic mean of 7900. Their band comes within 0.02 eV of that edge at the zone-boundary point k = (0, 1, 0.5), where the gap counts as direct. Their density-of-states mass, with all bands and valleys, is 28.5 mₑ. At the edge's own wavevector, the next band of its spin lies 1.09 eV lower. Among the states within 0.1 eV of the edge, that vertical distance falls to about 0.82 eV.", "HSE06 puts the conduction bottom at zone-boundary point k = (0, 1, 0), so the electrons' masses may differ from these.", "HSE06 puts the valence top at Γ, so the holes' masses may differ from these.", "The gap of these bands, 1.08 eV, is well under HSE06's, 2.36, so their edges may be other states than the real ones, or have other shapes.", "The conduction band may be cerium's 4f, which r²SCAN misplaces.", "The remaining notes are on the crystal's structure and ground state.", "Beside the open 4f shell of trivalent Ce, the gap in r²SCAN+rVV10 usually opens at the 4f levels, and one of this size was typically a third of HSE06's in our tests."], "on_the_method": {"known_error": "We have no test on magnets or on bands as narrow as its electrons' and holes', whose masses depend strongly on the functional, and whose real carriers often hop as small polarons."}}, "run_times": {"this_property": ["r²SCAN+rVV10 single point with band energies, 5 runs (12 atoms, 100 k-points, spin-polarised): from 2.2 min (bands at 38 k-points) to 8.5 min (bands at 320 k-points) on 16 vCPUs (Intel Xeon), summing to 26 min.", "BoltzTraP2, band interpolation and Boltzmann transport (12 atoms, 12 bands, 371 irreducible k-points): 3 s on 4 vCPUs (AMD EPYC).", "Together these used 6.8 vCPU-hours."]}}